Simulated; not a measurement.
{"formula": "Ca2Au2Bi", "space_group": "Cmmm", "property": "Mössbauer parameters", "of": {"nucleus": "197Au"}, "method": {"name": "r²SCAN+rVV10", "program": "dft", "known_error": "Those of linear gold(I) were 11 to 38% too small, and those of square-planar gold(III) up to 1.9 mm/s off, most of all where the measured one is near zero."}, "notes": ["Spin–orbit coupling is left out, which can move the gradients at and beside Au and Bi. In our tests it moved some heavy elements' by next to nothing, and Bi's in Bi₂Se₃ by over half.", "The line was fitted to shifts from −1.47 to +2.45 mm/s, so one outside that range may be further off."], "structure": {"cell": {"a": 4.617, "b": 14.968, "c": 3.591}, "sites": [["Ca", "4i", 0, 0.1301, 0], ["Au", "4j", 0, 0.2998, 0.5], ["Bi", "2c", 0.5, 0, 0.5]], "relaxed_in": "r²SCAN+rVV10", "starting_structure": "a calculated one from the Open Quantum Materials Database"}, "values": {"sites": {"Au": {"isomer_shift_mm_per_s": null, "quadrupole_splitting_mm_per_s": 3.04, "Vzz_1e21_V_per_m2": 28.2, "asymmetry": 0.29, "Vzz_axis": "along c"}}}, "ground_state": {"method": "r²SCAN+rVV10", "program": "dft", "energy_above_hull_meV_per_atom": 0, "magnetic_order": "none"}, "notes_on_the_results": {"notes": ["The parameters are for atoms at rest. Velocities are for the γ ray of 77.3 keV. The splitting has the sign of eQVzz, for the ground level's tabulated quadrupole moment Q of +547 mb (Stone, IAEA, INDC(NDS)-0833, 2021).", "At Au the isomer shift comes out as +5.17 mm/s.", "By Löwdin's projections in the DFT code, Au's d orbitals hold 9.70 electrons, and dxy + dx²−y² − (dxz + dyz)/2 − dz² is −0.02, with z along the axis of Vzz. These counts move charge from anions to cations, so they compare only between sites with like neighbours, and to about 0.03 electron. A positive imbalance makes Vzz more positive, but uneven p orbitals, which aren't counted, often outweigh it.", "The isomer shift is against a source in Pt, from the density at the nucleus by a straight line that is fitted to the measured shifts of 12 sites. It misses those by nearly a fifth of their range, so the shift isn't given as a value."]}, "run_times": {"this_property": ["r²SCAN+rVV10 single point with electric field gradients (5 atoms, 3,264 k-points): 3.2 min on 4 vCPUs (Intel Xeon).", "r²SCAN+rVV10 single point with electric field gradients on a coarser k-mesh as a check (5 atoms, 1,500 k-points): 56 s on 4 vCPUs (Intel Xeon).", "r²SCAN+rVV10 single point (5 atoms, 756 k-points): 21 s on 4 vCPUs (AMD EPYC).", "Together these used 18 vCPU-minutes."]}}